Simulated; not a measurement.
{"fragment": "Ru(CH2CHCCH2)(PhEt)", "formula": "RuC12H15", "abbreviations": {"PhEt": "ethylbenzene, C8H10"}, "face": "Ru(10-15)", "about": "Part of a network of reactions for the thermal atomic layer deposition of Ru on itself. The slab was cut from the crystal at rev-vdW-DF2's lattice (a = 2.711, c = 4.276 Å), and is 7.2 Å thick, with its lowest 50% of atoms held. It has narrow (0001) terraces, between steps of both close-packed sorts. In rev-vdW-DF2's tests of this slab with Cl, CO and an adatom, a finer k-mesh than the energies' moved an energy of adsorption by up to 0.01 eV (0.6%), a wider cell (where the site was the same) by 0.01 eV (0.6%), and more held layers by 0.13 eV (7.0%), where the percentages are of those energies' mean size.", "method": "Plane-wave PAW DFT. rev-vdW-DF2 made the structures and vibrations, from starts that learned potentials proposed, and r²SCAN+rVV10, optB88-vdW and RPBE are single points on those structures. optB88-vdW is close kin to rev-vdW-DF2, so their agreement shows little, and RPBE has no dispersion, so it binds large fragments too weakly. A star marks what is adsorbed. Each fragment is alone in its cell on a clean face, where a film that grows is crowded and rough. Energies are electronic, with no zero-point energy unless they say so. The slab is Ru100, with its lowest 50 atoms held, in a cell of 1.69 nm² by 25 Å, with a dipole correction. Its k-mesh is 2×2 shifted for structures and 2×2 shifted for energies, which are extrapolated from a Gaussian smearing of 0.2 eV. Each energy had a search for lower electronic states. rev-vdW-DF2's also tested for a magnet, and the other methods have spin only where it found one. Free molecules and solids were relaxed in rev-vdW-DF2 too, in cells and meshes of their own, and each method has one cutoff for them and the slab. Atoms count as bonded within 1.22 times the sum of their covalent radii plus 0.1 Å, and hollows of different stacking aren't told apart. Wavenumbers are with the slab held still, so by the reduced mass the stretch of a bond to one of its atoms is too low, by up to about half where that atom is much the lighter.", "search": "The learned potential PET-MAD relaxed 112 starts, which were made by docking it at random sites. It then tried 96 changes to the lowest. Another learned potential relaxed 144 more starts. DFT relaxed 4 of the proposed structures.", "known_errors": ["Against 9 binding energies of H, O and small molecules on Ru, Rh and Ir, derived from measurements, the mean absolute error was 0.33 eV (29% of the mean size) in rev-vdW-DF2, 0.49 (43%) in r²SCAN+rVV10, 0.33 (29%) in optB88-vdW and 0.29 (25%) in RPBE. In rev-vdW-DF2, all of them were too strong. RPBE's error is mostly that of NH₃ and two alkanes, which it binds too weakly or not at all. In rev-vdW-DF2, 7 differences between them of over 0.2 eV (0.61 on average) were 25% off, and 100% had the right sign. So rev-vdW-DF2 missed our pass mark (0.2 eV and 25%, with differences under 50% off and 85% right in sign). Trends between faces are barely tested. No measured case had a halogen, a precursor or a large ligand, or was on Mo or a compound.", "In all 26 whole reactions that were checked against tabulated enthalpies (of metal halides, carbonyls and RuO₄), all four methods put the way from the gaseous precursor to the film too far uphill, by a mean 1.6 to 1.9 eV a molecule (47% to 57% of the mean size). Their spread doesn't show this error, and how it's shared among the steps is unknown.", "A random 75 early fragments were searched again, about three times as hard and from another seed. In rev-vdW-DF2 that found a state over 0.1 eV lower (3% of a mean formation energy) in 6 of them, by at most 0.8 eV. The larger ones among them had had about 50 to 65 starts on PET-MAD, where later ones have 112."], "first_starts_that_became_something_else_on_PET-MAD": {"Ru(CH2CHCCH2)* + PhEt*": 2, "Ru(PhEt)* + CH2CHCCH2*": 1, "Ru(cyclo[C(CH2CH3)CHCCCHCH])(CH2CHCCH2)* + 2 H*": 1}, "formation_energy_eV": {"reaction": "Ru(solid) + 12 CH4(g) → Ru(CH2CHCCH2)(PhEt)* + 16.5 H2(g)", "rev-vdW-DF2": 7.76, "r²SCAN+rVV10": 8.67, "optB88-vdW": 7.93, "RPBE": 12.37, "range": "4.61 eV, 50% of their mean size (0.91 eV without RPBE)", "signs": "agree"}, "in_rev-vdW-DF2": {"bonded": "Ru to 5 Ru; C to 1 Ru (×6); C to 2 Ru (×2); H to 1 Ru", "bonds_to_the_slab_Å": {"Ru1–Ru(s)": [2.5, 2.57, 2.57, 2.76, 2.8], "C2–Ru(s)": [2.16], "C5–Ru(s)": [2.24, 2.44], "C6–Ru(s)": [2.18], "C8–Ru(s)": [2.22, 2.27], "H10–Ru(s)": [1.97], "C18–Ru(s)": [2.26], "C19–Ru(s)": [2.21], "C21–Ru(s)": [2.32], "C23–Ru(s)": [2.27]}, "own_bonds_Å": {"Ru1–C5": 2.28, "C2–C5": 1.46, "C5–C6": 1.47, "C6–C8": 1.45, "C8–H10": 1.15, "C11–C15": 1.53, "C15–C18": 1.52, "C18–C19": 1.44, "C19–C21": 1.46, "C21–C23": 1.43, "Ru1–C25": 2.23, "C23–C25": 1.45, "Ru1–C27": 2.25, "C18–C27": 1.45, "C25–C27": 1.42}, "bader_charge_e": -0.79, "bader_charges_e": {"Ru1": 0.26, "C2": -0.17, "C5": -0.31, "C6": -0.12, "C8": -0.26, "C11": 0.01, "C15": 0.03, "C18": -0.08, "C19": -0.12, "C21": -0.1, "C23": -0.1, "C25": -0.09, "C27": -0.1}, "work_function_eV": {"clean": 4.87, "with_it": 4.01}, "d_band_centre_of_the_bonded_atoms_when_clean_eV": -1.44, "largest_move_of_a_slab_atom_Å": 0.1, "wavenumbers_cm-1": "55 72 90 106 110 134 161 180 186 192 231 243 266 285 288 337 339 346 375 386 426 432 462 468 512 516 567 617 677 687 708 738 762 775 791 816 850 852 861 888 908 946 960 975 992 1019 1051 1052 1089 1108 1108 1123 1126 1167 1180 1246 1287 1318 1342 1343 1346 1367 1393 1403 1423 1434 1441 1451 1460 2419 2501 2881 2929 2932 2983 2991 3012 3028 3043 3046 3055 3069 3070 3089", "poses_and_their_eV_above_it_on_the_structures_mesh": [["Ru to 5 Ru; C to 1 Ru (×6); C to 2 Ru (×2); H to 1 Ru", 0.0], ["Ru to 5 Ru; C to 1 Ru (×6); C to 2 Ru (×2); H to 1 Ru", 0.19], ["Ru to 5 Ru; C to 1 Ru (×6); C to 2 Ru (×2)", 0.49]], "structure_Å": "Ru1 0.00 0.00 0.62; C2 0.06 -2.89 1.26; H3 -0.06 -3.69 2.00; H4 1.09 -2.53 1.18; C5 -1.05 -1.95 1.14; C6 -2.25 -2.42 1.86; H7 -2.10 -3.19 2.63; C8 -3.56 -1.81 1.78; H9 -4.31 -2.19 2.48; H10 -3.54 -0.66 1.77; C11 -1.16 3.74 2.72; H12 -1.54 4.76 2.85; H13 -1.45 3.16 3.61; H14 -1.67 3.30 1.85; C15 0.36 3.76 2.54; H16 0.83 4.12 3.48; H17 0.67 4.60 1.84; C18 1.02 2.46 2.14; C19 2.42 2.43 1.85; H20 3.00 3.35 1.96; C21 3.16 1.17 1.85; H22 4.25 1.22 1.91; C23 2.50 -0.05 2.20; H24 3.09 -0.90 2.51; C25 1.10 -0.01 2.57; H26 0.68 -0.85 3.13; C27 0.37 1.21 2.49; H28 -0.63 1.25 2.93; Ru(s) -0.62 1.29 -1.50; Ru(s) 0.75 -1.18 -1.53; Ru(s) -1.85 -1.01 -0.73; Ru(s) 1.37 2.34 -0.09; Ru(s) 2.67 -0.06 -0.06; Ru(s) -0.58 -3.42 -0.74; Ru(s) -3.15 -3.22 0.04; Ru(s) -4.45 -0.78 0.02"}, "doubts": ["Some of these results are doubtful; see the notes after them."], "notes_on_the_results": {"doubts": ["In DFT 1 of its 4 starts didn't stay whole, and the lowest of those became Ru(PhEt)* + CH2CHCCH2*, so this minimum may be a high and short-lived one, whose energy is no guide to how strongly the face binds it."]}, "run_times": ["a search for a fragment's poses with the learned potential PET-MAD (128 atoms): 2,440 s on 16 vCPUs (Intel Xeon).", "relaxations with a learned potential, and not DFT (128 atoms): 40 s on one shared H100.", "rev-vdW-DF2 relaxation of a slab, 5 runs (100 to 128 atoms): 60 to 1,208 s each on 16 vCPUs (AMD EPYC, Intel Xeon).", "rev-vdW-DF2 single point on a slab, with a search for lower electronic states, 3 runs (100 to 128 atoms): 44 to 1,032 s each on 16 vCPUs (AMD EPYC, Intel Xeon).", "r²SCAN+rVV10 single point on a slab, with a search for lower electronic states, 2 runs (100 to 128 atoms): 226 to 1,420 s each on 16 vCPUs (AMD EPYC, Intel Xeon).", "optB88-vdW single point on a slab, with a search for lower electronic states, 2 runs (100 to 128 atoms): 54 to 112 s each on 16 vCPUs (AMD EPYC).", "RPBE single point on a slab, with a search for lower electronic states, 2 runs (100 to 128 atoms): 59 to 88 s each on 16 vCPUs (AMD EPYC, Intel Xeon).", "rev-vdW-DF2 force constants of an adsorbate by finite differences in the DFT code, 5 runs (128 atoms): 1,355 to 2,920 s each on 16 vCPUs (AMD EPYC, Intel Xeon)."]}